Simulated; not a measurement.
{"formula": "HgF2", "space_group": "Fm-3m", "property": "band gap under pressure", "method": {"name": "r²SCAN, from cells of slightly less and more volume with the shape and atoms relaxed, at 0 K", "program": "dft", "known_error": "In our tests of r²SCAN on nine mostly stiff crystals without moments, the gap's dE/d ln V was on average 1.0 eV from the measured one and its dE/dP 7 meV per GPa, though a soft crystal's error per GPa can be many times that."}, "notes": ["The slopes leave out spin–orbit coupling, which can change them.", "The remaining notes are on the crystal's structure and ground state.", "The gap of a halide in r²SCAN is typically 25 to 35% too narrow, by our tests.", "With spin–orbit coupling a gap in r²SCAN is usually too narrow, so it needn't be nearer the real one than the gap without."], "caution": "Some of these results are doubtful; see the notes after them.", "structure": {"cell": {"a": 5.547}, "sites": [["Hg", "4a", 0, 0, 0], ["F", "8c", 0.25, 0.25, 0.25]], "relaxed_in": "r²SCAN", "starting_structure": "a measured one from the Crystallography Open Database"}, "values": {"gap_slope_with_pressure_meV_per_GPa": 0.5, "gap_slope_with_log_volume_eV": -0.06, "least_direct_gap_slope_with_log_volume_eV": -0.06, "hydrostatic_bulk_modulus_GPa": 106}, "measured": ["The measured bulk modulus is 94.4 GPa, by x-ray diffraction under pressure (Schyck et al., Chemical Physics Letters, 2019).", "A bulk modulus that is fitted to volumes under pressure depends on how fast the fit lets it rise with pressure, and can be off by several per cent. At room temperature it also tends to lie below its value at 0 K."], "ground_state": {"method": "r²SCAN", "program": "dft", "energy_above_hull_meV_per_atom": 0, "band_gap_eV": 1.5, "band_gap_with_spin_orbit_eV": 1.07, "magnetic_order": "none"}, "notes_on_the_results": {"notes": ["With 2% less and more volume (steps of 0.02 in ln V), and the shape and atoms relaxed, the pressure changes by +2.22 and −2.01 GPa, which is a bulk modulus of 106 GPa.", "The r²SCAN gap changes by +1 meV when squeezed and by −2 meV when stretched, so dE/d ln V is −0.06 eV and dE/dP is 0.5 meV per GPa.", "The gap stays direct, so the least direct gap has nearly the same slope.", "A slope of under 1 eV in the volume is within the method's error, so even its sign is unsure."]}, "run_times": {"this_property": ["r²SCAN relaxation in a fixed cell, 3 runs (3 atoms, 1,024 k-points, 1 step): 5 s each on 4 vCPUs (AMD EPYC), summing to 15 s.", "r²SCAN single point with band energies, 3 runs (3 atoms, 6×6×6 k-mesh, bands at 32 k-points): 4 s each on 4 vCPUs (AMD EPYC), summing to 12 s.", "Together these used 1.8 vCPU-minutes."]}}